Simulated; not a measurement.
{"series": "A molecule breaks one of a surface atom's bonds (the etchant: HF; the surface: β-Si₃N₄(0001) with 6.0 NH₂ and 6.0 NH per nm²; the site: 1; the bond: to H; the atom's end groups: H; the atom's bonds to the solid: 3)", "what_changes": "the proton's relay", "about": "These values are gathered from the members' own records, and the series may have further members that aren't given here. A pair of members is compared in the methods that have both. The methods disagree on it if two put it in opposite orders, each by more than any stated margin, and it's otherwise too close to tell if one is within that margin. Signs are counted likewise. A percentage is null where the mean size is within the margin. Agreement between methods doesn't show that they're right.", "quantities": [{"quantity": "the barrier from the lowest earlier minimum on the surface to the saddle, in eV"}, {"quantity": "the largest rise on the whole way from the reactants to the products, any desorption included, in eV"}, {"quantity": "the saddle's energy from the gas, in eV"}, {"quantity": "the adsorption energy, in eV", "methods_and_checks": ["Plane-wave PAW DFT on slabs in VASP 6.6.1, with no zero-point terms. A learned potential proposed the structures, r²SCAN+rVV10 converged them, and any other method is a single point on those. Where 17 saddles from the same search were set against experiments, mostly for small molecules on silicon and metals, r²SCAN+rVV10's energy from the gas was off by 0.38 eV on average (70% of their mean size), and too low in 16. Against seven measured activation energies of eliminations from silanes, halodisilanes and germanes in the gas, r²SCAN+rVV10 with zero-point terms was off by 0.18 eV on average (8%), and missed our mark on the changes between like reactions (0.28 eV off, or about 100% of their mean size). On those molecules ωB97M-V (7%) and CCSD(T) (5%) met our marks. The highest step of one atom's removal didn't predict the measured activation energies of eight whole etches of Si and SiO₂, and missed our mark. Three of those, all by halogens or their atoms, had a stage for which no path to a stable product was found, and the other five were off by 0.8 eV on average (about 80%). These checks, and any counts of repeated searches, are from calculations in our DFT code, another code. The quickest 26 of 28 steps that were searched afresh in both codes had the same sort of outcome, though in one a search found only a part of the path. Their r²SCAN+rVV10 barriers and other energies differed by a mean 0.018 eV (under 2%), and by at most 0.05 eV but for two reaction energies (0.13 and 0.28 eV), whose searches probably found different products. The other 2 weren't compared. RPBE has no dispersion term, so can put a state that dispersion binds, as it does a large adsorbed molecule, far too high. The methods' agreement is therefore also counted without it. A value “on a cluster” is a hybrid's on the slab, corrected to the named method on a cluster that is cut from it, and so isn't independent of that hybrid's."], "members": [{"member": "H₂O", "note": "Its own record lists a doubt.", "r²SCAN+rVV10": -1.44, "CCSD(T) on a cluster": -1.3, "HSE06-D3(BJ)": -1.31, "rev-vdW-DF2": -1.33, "RPBE": -0.65, "ωB97M-V on a cluster": -1.32}, {"member": "none", "note": "Its own record lists a doubt.", "r²SCAN+rVV10": -0.83, "CCSD(T) on a cluster": -0.72, "HSE06-D3(BJ)": -0.73, "rev-vdW-DF2": -0.77, "RPBE": -0.42, "ωB97M-V on a cluster": -0.74}], "agreement": {"margin": 0.03, "all methods but CCSD(T) on a cluster and RPBE and ωB97M-V on a cluster": {"on_each_member's_sign": {"agree": 2, "disagree": 0}, "on_each_pair's_order": {"agree": 1, "disagree": 0}}, "all methods": {"on_each_member's_sign": {"agree": 2, "disagree": 0}, "on_each_pair's_order": {"agree": 1, "disagree": 0}}, "HSE06-D3(BJ) against r²SCAN+rVV10": {"on_each_member's_sign": {"agree": 2, "disagree": 0}, "on_each_pair's_order": {"agree": 1, "disagree": 0}, "mean_difference": 0.115, "mean_absolute_difference_as_percent_of_the_mean_size": 10.1, "mean_absolute_difference_in_changes_between_members_as_percent_of_their_mean_size": 4.9}, "rev-vdW-DF2 against r²SCAN+rVV10": {"on_each_member's_sign": {"agree": 2, "disagree": 0}, "on_each_pair's_order": {"agree": 1, "disagree": 0}, "mean_difference": 0.085, "mean_absolute_difference_as_percent_of_the_mean_size": 7.5, "mean_absolute_difference_in_changes_between_members_as_percent_of_their_mean_size": 8.2}, "CCSD(T) on a cluster against r²SCAN+rVV10": {"on_each_member's_sign": {"agree": 2, "disagree": 0}, "on_each_pair's_order": {"agree": 1, "disagree": 0}, "mean_difference": 0.125, "mean_absolute_difference_as_percent_of_the_mean_size": 11.0, "mean_absolute_difference_in_changes_between_members_as_percent_of_their_mean_size": 4.9}, "RPBE against r²SCAN+rVV10": {"on_each_member's_sign": {"agree": 2, "disagree": 0}, "on_each_pair's_order": {"agree": 1, "disagree": 0}, "mean_difference": 0.6, "mean_absolute_difference_as_percent_of_the_mean_size": 52.9, "mean_absolute_difference_in_changes_between_members_as_percent_of_their_mean_size": 62.3}, "ωB97M-V on a cluster against r²SCAN+rVV10": {"on_each_member's_sign": {"agree": 2, "disagree": 0}, "on_each_pair's_order": {"agree": 1, "disagree": 0}, "mean_difference": 0.105, "mean_absolute_difference_as_percent_of_the_mean_size": 9.3, "mean_absolute_difference_in_changes_between_members_as_percent_of_their_mean_size": 4.9}}}, {"quantity": "the reaction energy, in eV", "methods_and_checks": ["Plane-wave PAW DFT on slabs in VASP 6.6.1, with no zero-point terms. A learned potential proposed the structures, r²SCAN+rVV10 converged them, and any other method is a single point on those. Where 17 saddles from the same search were set against experiments, mostly for small molecules on silicon and metals, r²SCAN+rVV10's energy from the gas was off by 0.38 eV on average (70% of their mean size), and too low in 16. Against seven measured activation energies of eliminations from silanes, halodisilanes and germanes in the gas, r²SCAN+rVV10 with zero-point terms was off by 0.18 eV on average (8%), and missed our mark on the changes between like reactions (0.28 eV off, or about 100% of their mean size). On those molecules ωB97M-V (7%) and CCSD(T) (5%) met our marks. The highest step of one atom's removal didn't predict the measured activation energies of eight whole etches of Si and SiO₂, and missed our mark. Three of those, all by halogens or their atoms, had a stage for which no path to a stable product was found, and the other five were off by 0.8 eV on average (about 80%). These checks, and any counts of repeated searches, are from calculations in our DFT code, another code. The quickest 26 of 28 steps that were searched afresh in both codes had the same sort of outcome, though in one a search found only a part of the path. Their r²SCAN+rVV10 barriers and other energies differed by a mean 0.018 eV (under 2%), and by at most 0.05 eV but for two reaction energies (0.13 and 0.28 eV), whose searches probably found different products. The other 2 weren't compared. RPBE has no dispersion term, so can put a state that dispersion binds, as it does a large adsorbed molecule, far too high. The methods' agreement is therefore also counted without it. A value “on a cluster” is a hybrid's on the slab, corrected to the named method on a cluster that is cut from it, and so isn't independent of that hybrid's. A relay comes back unchanged, so it can't change this energy. Any differences here only show which forms of the surface and the product each case's search found."], "members": [{"member": "H₂O", "note": "Its own record lists a doubt.", "r²SCAN+rVV10": -1.63, "CCSD(T) on a cluster": -1.52, "HSE06-D3(BJ)": -1.42, "rev-vdW-DF2": -1.5, "RPBE": -1.32, "ωB97M-V on a cluster": -1.52}, {"member": "none", "note": "Its own record lists a doubt.", "r²SCAN+rVV10": -1.63, "CCSD(T) on a cluster": -1.52, "HSE06-D3(BJ)": -1.42, "rev-vdW-DF2": -1.5, "RPBE": -1.32, "ωB97M-V on a cluster": -1.53}], "agreement": {"margin": 0.03, "all methods but CCSD(T) on a cluster and RPBE and ωB97M-V on a cluster": {"on_each_member's_sign": {"agree": 2, "disagree": 0}, "on_each_pair's_order": {"agree": 0, "disagree": 0, "too_close_to_tell": 1}}, "all methods": {"on_each_member's_sign": {"agree": 2, "disagree": 0}, "on_each_pair's_order": {"agree": 0, "disagree": 0, "too_close_to_tell": 1}}, "HSE06-D3(BJ) against r²SCAN+rVV10": {"on_each_member's_sign": {"agree": 2, "disagree": 0}, "on_each_pair's_order": {"agree": 0, "disagree": 0, "too_close_to_tell": 1}, "mean_difference": 0.21, "mean_absolute_difference_as_percent_of_the_mean_size": 12.9, "mean_absolute_difference_in_changes_between_members_as_percent_of_their_mean_size": null}, "rev-vdW-DF2 against r²SCAN+rVV10": {"on_each_member's_sign": {"agree": 2, "disagree": 0}, "on_each_pair's_order": {"agree": 0, "disagree": 0, "too_close_to_tell": 1}, "mean_difference": 0.13, "mean_absolute_difference_as_percent_of_the_mean_size": 8.0, "mean_absolute_difference_in_changes_between_members_as_percent_of_their_mean_size": null}, "CCSD(T) on a cluster against r²SCAN+rVV10": {"on_each_member's_sign": {"agree": 2, "disagree": 0}, "on_each_pair's_order": {"agree": 0, "disagree": 0, "too_close_to_tell": 1}, "mean_difference": 0.11, "mean_absolute_difference_as_percent_of_the_mean_size": 6.7, "mean_absolute_difference_in_changes_between_members_as_percent_of_their_mean_size": null}, "RPBE against r²SCAN+rVV10": {"on_each_member's_sign": {"agree": 2, "disagree": 0}, "on_each_pair's_order": {"agree": 0, "disagree": 0, "too_close_to_tell": 1}, "mean_difference": 0.31, "mean_absolute_difference_as_percent_of_the_mean_size": 19.0, "mean_absolute_difference_in_changes_between_members_as_percent_of_their_mean_size": null}, "ωB97M-V on a cluster against r²SCAN+rVV10": {"on_each_member's_sign": {"agree": 2, "disagree": 0}, "on_each_pair's_order": {"agree": 0, "disagree": 0, "too_close_to_tell": 1}, "mean_difference": 0.105, "mean_absolute_difference_as_percent_of_the_mean_size": 6.4, "mean_absolute_difference_in_changes_between_members_as_percent_of_their_mean_size": null}}}]}